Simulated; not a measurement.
{"formula": "Sn", "space_group": "Fd-3m", "property": "relaxed structure and ground state", "method": {"name": "vdW-DF2", "program": "VASP 6.6.1", "in_general": "The crystal is relaxed with density functional theory in VASP, a plane-wave PAW code, using vdW-DF2, a nonlocal van der Waals functional, with spin. DFT starts from a learned potential's guess (PET-MAD or PET-OMat) where that lies near the starting structure, and from the starting structure too where the guess goes far. A few collinear magnetic orders are tried wherever a moment survives, and the relaxation keeps the starting symmetry unless such an order lowers it. All this is at 0 K, for perfectly ordered crystals, without zero-point energy, spin–orbit coupling or a Hubbard U. VASP gives the energies, forces and stresses, and our own optimiser moves the atoms and the cell, with the stress corrected for the finite cutoff."}, "notes": ["Formation energy: 0.000 eV per atom, from grey Sn (space group Fd-3m)."], "structure": {"origin_choice": 2, "cell": {"a": 6.873}, "sites": [["Sn", "8a", 0.125, 0.125, 0.125]], "relaxed_in": "vdW-DF2", "starting_structure": "a measured one from the Crystallography Open Database", "before_relaxation": {"space_group": "Fd-3m", "origin_choice": 2, "cell": {"a": 6.491}, "sites": [["Sn", "8a", 0.125, 0.125, 0.125]]}}, "values": {"volume_Å3_per_atom": 40.59, "density_g_per_cm3": 4.86, "formation_energy_eV_per_atom": 0.0, "band_gap_eV": 0.0, "magnetic_order": "none"}, "measured": ["Measured at an unlisted temperature: a = 6.491 Å (Wyckoff, Crystal Structures, volume 1, 1963; COD 9008568). The relaxed volume is 18.7% larger."], "notes_on_the_results": {"notes": ["Relaxed Sn: space group Fd-3m, 2 atoms in the primitive cell, 40.59 Å³ per atom, 4.86 g/cm³", "Neighbours: Sn has 4 Sn at 2.98 Å [tetrahedron].", "Magnetism: no moments survive from a start with parallel spins.", "Band gap (vdW-DF2): none, as the valence and conduction bands overlap, by at least 0.49 eV. The density of states at the Fermi level, averaged over about 0.1 eV, is 0.15 per eV per atom."]}, "run_times": {"this_calculation": ["VASP, vdW-DF2 single point (2 atoms, 4×4×4 k-mesh, spin-polarised, light settings): 20 s on 16 vCPUs (AMD EPYC).", "The learned potential PET-OMat, finite-difference Hessian to precondition DFT's relaxation, 2 runs (2 atoms): 9 to 10 s each on 4 vCPUs (AMD EPYC).", "VASP, vdW-DF2 relaxation, 2 runs (2 atoms): 44 s (11×11×11 k-mesh, 3 steps) and 81 s (9×9×9 k-mesh, 4 steps) on 16 vCPUs (AMD EPYC).", "VASP, vdW-DF2 single point with band energies (2 atoms, 8×8×8 k-mesh, bands at 260 k-points): 42 s on 16 vCPUs (AMD EPYC).", "Together these used 51 vCPU-minutes."]}}